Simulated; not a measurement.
{"formula": "Sr4Al5Ge6", "space_group": "Cmc2_1", "property": "Bader charges", "method": {"name": "r²SCAN, with Bader's analysis of the density", "program": "our DFT code", "known_error": "In our tests on over 100 crystals, our DFT code's and VASP's mean charges of an element differed by 0.01 e in the median, and by about 0.3 e at most, in perchlorates, where our DFT code's match a calculation with all the electrons."}, "notes": ["Sites are numbered by element in the order of the structure's list, and are given only where an element's atoms differ by 0.05 e or more.", "A Bader charge is not an oxidation state: in a salt it's usually smaller, and in an alloy it also counts how the atoms share the space.", "Our own script averages the atoms' charges, and gives any maximum of the density on a bond between two like atoms of a non-metal or metalloid to those atoms.", "Electrons between the atoms, as in an electride, count as an atom's unless the density has a maximum there."], "structure": {"cell": {"a": 4.453, "b": 19.733, "c": 16.253}, "sites": [["Sr", "4a", 0, 0.0073, 0], ["Sr", "4a", 0, 0.0233, 0.2623], ["Sr", "4a", 0, 0.1744, 0.8111], ["Sr", "4a", 0, 0.1769, 0.4449], ["Al", "4a", 0, 0.144, 0.1282], ["Al", "4a", 0, 0.2923, 0.1292], ["Al", "4a", 0, 0.3528, 0.7624], ["Al", "4a", 0, 0.3565, 0.4894], ["Al", "4a", 0, 0.4252, 0.184], ["Ge", "4a", 0, 0.1234, 0.6246], ["Ge", "4a", 0, 0.2139, 0.9993], ["Ge", "4a", 0, 0.2161, 0.2571], ["Ge", "4a", 0, 0.4298, 0.6279], ["Ge", "4a", 0, 0.4323, 0.8905], ["Ge", "4a", 0, 0.4395, 0.357]], "relaxed_in": "r²SCAN", "starting_structure": "a calculated one from the Alexandria database"}, "values": {"mean_charges_e": {"Sr": 1.35, "Al": 1.27, "Ge": -1.96}, "charges_of_unlike_sites_e": {"Sr1": 1.37, "Sr2": 1.29, "Sr3": 1.37, "Sr4": 1.37, "Al1": 1.52, "Al2": 1.24, "Al3": 1.42, "Al4": 1.31, "Al5": 0.85, "Ge1": -1.89, "Ge2": -2.29, "Ge3": -2.36, "Ge4": -2.11, "Ge5": -1.55, "Ge6": -1.53}, "mean_basin_volumes_Å3": {"Sr": 19.3, "Al": 13.2, "Ge": 35.6}}, "ground_state": {"method": "r²SCAN", "program": "our DFT code", "energy_above_hull_meV_per_atom": 79, "magnetic_order": "none"}, "run_times": {"this_property": ["Our DFT code, r²SCAN single point with Bader charges (30 atoms, 160 k-points): 2.1 min on 16 vCPUs (Intel Xeon)."]}}